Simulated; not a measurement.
{"formula": "Ru", "space_group": "Fm-3m", "property": "Bader charges", "method": {"name": "r²SCAN, with Bader's analysis of the density", "program": "our DFT code", "known_error": "In our tests on over 100 crystals, our DFT code's and VASP's mean charges of an element differed by 0.01 e in the median, and by about 0.3 e at most, in perchlorates, where our DFT code's match a calculation with all the electrons."}, "notes": ["A Bader charge is not an oxidation state: in a salt it's usually smaller, and in an alloy it also counts how the atoms share the space.", "Our own script averages the atoms' charges, and gives any maximum of the density on a bond between two like atoms of a non-metal or metalloid to those atoms.", "Electrons between the atoms, as in an electride, count as an atom's unless the density has a maximum there.", "The remaining notes are on the crystal's structure and ground state.", "A real form can lie above another if it is made at high pressure or temperature. DFT can also misrank two forms, as r²SCAN puts rutile above anatase, and hcp Co above bcc."], "structure": {"cell": {"a": 3.785}, "sites": [["Ru", "4a", 0, 0, 0]], "relaxed_in": "r²SCAN", "starting_structure": "a calculated one from the Alexandria database"}, "values": {"mean_charges_e": {"Ru": 0.0}, "mean_basin_volumes_Å3": {"Ru": 13.6}}, "ground_state": {"method": "r²SCAN", "program": "our DFT code", "energy_above_hull_meV_per_atom": 124, "magnetic_order": "none"}, "notes_on_the_results": {"notes": ["The remaining notes are on the crystal's structure and ground state.", "Another structure of this formula, a measured one (COD 9017842) in space group P6_3/mmc, lies 122 meV per atom below the crystal."]}, "run_times": {"this_property": ["Our DFT code, r²SCAN single point with Bader charges (1 atom, 25×25×25 k-mesh): 3 s on 4 vCPUs (AMD EPYC)."]}}